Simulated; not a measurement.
{"material": "amorphous Si₀.₉Dy₀.₁O₁.₁₉N₀.₅₁ on 4H-SiC", "family": "amorphous insulators on GaN and silicon carbide", "design": {"channel": "4H-SiC", "host": "Si", "guest": "Dy", "share": 0.1, "nitrogen": 0.3}, "what": "one cell of amorphous Si₀.₉Dy₀.₁O₁.₁₉N₀.₅₁", "formula": "Dy4N22O51Si39", "method": "Quenched from the melt with the learned potential PET-MAD, which also gave the vibrations, and relaxed with its cell in r²SCAN (our DFT code). The gap with vibrations is from one snapshot, so its difference from the gap at rest is noisy. A gap is at Γ. It passes over one filled level for every 20 anions, and up to as many empty ones that are spread over fewer than ten atoms. The optical permittivity is from r²SCAN in VASP.", "check_against_measurements": {"summary": "Barriers for holes were compared with 18 photoemission values from three groups, mostly of simple oxides on GaN. A change of insulator within one group's values was 0.63 eV off, against 1.03 eV for predicting no change, but among the metal oxides alone it was hardly better than predicting no change. Barriers for electrons failed the same check (1.6 eV off, no better than no change), and oxynitrides, the interface's own dipole and the other properties are unchecked.", "properties": {"barrier for holes": {"bar": "missed, with an error in a change of 0.63 eV, where 0.5 was allowed and predicting no change gives 1.03", "least_change_taken_as_resolved": "0.65 eV"}}, "failed": {"barrier for electrons": "an error in a change of 1.63 eV, against a bar of 0.50 and 1.60 for predicting no change"}}, "known_limit": "Against 12 measured cases on GaN and SiC, ten of this method's conduction edges were within about 0.8 eV, as often high as low. MgO's was about 3 eV too low, and that of an oxide of Al and Ti 1.5 eV too high. So a change in the barrier for electrons between insulators was no better than predicting none. Where our DFT code holds a lanthanide's 4f shell in the core, it uses pslibrary's PAW files with an added f projector. That projector was set by agreement with VASP, so a repeat in VASP isn't wholly independent.", "caveats": ["The learned potential treated Dy as Y. DFT has Dy with its 4f shell in the core, so the edges leave out any 4f levels.", "By our own rule, a cell is partly crystallised if its cations' strongest Bragg peak is over half a perfect crystal's. Glassy ones have 0.15 to 0.4 of it, and some lie between.", "The hybrid's gaps of these glasses can miss those of real films by about 2 eV either way. Silica's is 9.9 eV against a measured 8.9 (Afanas'ev and Stesmans, 2000), and MgO's barriers on GaN are 2.3 eV for holes and 0.1 for electrons, against a measured 1.2 and 2.8 (Supardan and colleagues, 2019)."], "quench_ps": 13.8, "partly_crystallised": false, "density_g_cm3": 2.881, "optical_permittivity_zz": 2.641, "gap_ev": {"r2scan": 4.263, "hse06": 5.129, "dielectric_dependent_pbe0": 7.015, "dielectric_dependent_pbe0_with_vibrations": 7.11}, "cations": {"Dy": {"anions_around": 5.75, "median_bond_angstrom": 2.374}, "Si": {"anions_around": 3.949, "median_bond_angstrom": 1.653}}, "largest_force_left_ev_angstrom": 0.05, "structure_from_learned_potential": {"lattice_angstrom": [[11.81, 0.0, 0.0], [0.0, 11.81, 0.0], [0.0, 0.0, 11.81]], "sites_fractional": [["O", 0.6978, 0.7726, 0.1319], ["Si", 0.6313, 0.0279, 0.5614], ["O", 0.8704, 0.0527, 0.2985], ["Si", 0.967, 0.933, 0.9835], ["Si", 0.1507, 0.7741, 0.9728], ["O", 0.9909, 0.6407, 0.3604], ["O", 0.7793, 0.716, 0.3284], ["Si", 0.6776, 0.7838, 0.2649], ["Dy", 0.8584, 0.9089, 0.4293], ["O", 0.1325, 0.252, 0.9237], ["O", 0.7661, 0.6709, 0.5658], ["O", 0.5466, 0.721, 0.6127], ["N", 0.3219, 0.7273, 0.6014], ["O", 0.3323, 0.216, 0.0046], ["Si", 0.4212, 0.2352, 0.7042], ["N", 0.7989, 0.618, 0.9291], ["O", 0.5462, 0.7821, 0.3057], ["Si", 0.031, 0.9297, 0.1775], ["O", 0.0082, 0.9961, 0.8673], ["N", 0.1023, 0.9851, 0.6748], ["O", 0.3748, 0.1286, 0.3957], ["Si", 0.4973, 0.437, 0.5501], ["O", 0.9973, 0.2337, 0.3129], ["Si", 0.4783, 0.5791, 0.9155], ["O", 0.0931, 0.0222, 0.259], ["O", 0.9189, 0.2944, 0.9019], ["Si", 0.0747, 0.7531, 0.3583], ["Dy", 0.9396, 0.1055, 0.6677], ["O", 0.0322, 0.2518, 0.7166], ["Si", 0.2832, 0.589, 0.551], ["O", 0.9556, 0.4835, 0.0243], ["Dy", 0.3011, 0.4434, 0.7981], ["Si", 0.446, 0.2352, 0.0766], ["O", 0.1755, 0.842, 0.854], ["N", 0.2049, 0.5242, 0.6494], ["Si", 0.7913, 0.2942, 0.8496], ["O", 0.5312, 0.1323, 0.0477], ["O", 0.851, 0.7739, 0.7473], ["N", 0.6711, 0.8275, 0.905], ["O", 0.2272, 0.0565, 0.8683], ["Si", 0.2527, 0.1897, 0.8953], ["O", 0.6913, 0.9118, 0.3271], ["Si", 0.6384, 0.2598, 0.4388], ["O", 0.776, 0.4231, 0.7936], ["Si", 0.4659, 0.1389, 0.2938], ["O", 0.4562, 0.8252, 0.7919], ["Si", 0.2866, 0.5853, 0.0678], ["Si", 0.7335, 0.8661, 0.0314], ["O", 0.347, 0.7734, 0.3763], ["O", 0.0702, 0.666, 0.933], ["N", 0.5195, 0.9729, 0.4773], ["N", 0.9329, 0.0084, 0.1005], ["Si", 0.6404, 0.3957, 0.0215], ["Si", 0.5564, 0.0098, 0.0986], ["O", 0.3316, 0.5967, 0.2031], ["N", 0.0216, 0.0437, 0.4715], ["N", 0.9668, 0.5953, 0.6636], ["O", 0.8874, 0.6355, 0.1513], ["N", 0.6405, 0.1752, 0.5566], ["Si", 0.5284, 0.823, 0.9129], ["Si", 0.2873, 0.8181, 0.4933], ["O", 0.4009, 0.1321, 0.6144], ["O", 0.1706, 0.7318, 0.2628], ["N", 0.3635, 0.5177, 0.9697], ["N", 0.2787, 0.9603, 0.515], ["O", 0.6079, 0.0266, 0.6979], ["Si", 0.8167, 0.0673, 0.1616], ["O", 0.1657, 0.5164, 0.0625], ["O", 0.7898, 0.1974, 0.1517], ["Si", 0.8356, 0.5493, 0.0533], ["Si", 0.0683, 0.5314, 0.9658], ["Si", 0.6497, 0.1619, 0.706], ["N", 0.4972, 0.005, 0.236], ["O", 0.5217, 0.3488, 0.0737], ["N", 0.8631, 0.8376, 0.9722], ["O", 0.5353, 0.3532, 0.452], ["O", 0.4961, 0.7026, 0.9701], ["N", 0.9759, 0.8283, 0.2752], ["Si", 0.437, 0.7253, 0.6975], ["Si", 0.1373, 0.9686, 0.811], ["Si", 0.3918, 0.0503, 0.506], ["Si", 0.5487, 0.9206, 0.3425], ["O", 0.4057, 0.2226, 0.2068], ["N", 0.0878, 0.4559, 0.8354], ["O", 0.433, 0.3656, 0.6499], ["Si", 0.0044, 0.1022, 0.3364], ["O", 0.6972, 0.2918, 0.9492], ["N", 0.7034, 0.9904, 0.1003], ["N", 0.5946, 0.494, 0.9185], ["O", 0.2301, 0.6019, 0.4217], ["O", 0.1417, 0.8187, 0.4666], ["O", 0.4997, 0.9182, 0.0102], ["N", 0.0829, 0.8713, 0.0546], ["Si", 0.7971, 0.754, 0.871], ["Si", 0.8887, 0.7062, 0.6293], ["Dy", 0.8473, 0.3314, 0.2468], ["Si", 0.1298, 0.9746, 0.5389], ["N", 0.7429, 0.4548, 0.1061], ["O", 0.6741, 0.6273, 0.7574], ["O", 0.7589, 0.9826, 0.5516], ["O", 0.4017, 0.528, 0.5175], ["N", 0.312, 0.2573, 0.7872], ["N", 0.7795, 0.1867, 0.7562], ["O", 0.26, 0.7183, 0.0327], ["Si", 0.6503, 0.6312, 0.6229], ["Si", 0.9031, 0.6972, 0.2681], ["O", 0.4338, 0.6054, 0.7753], ["O", 0.9402, 0.7967, 0.5414], ["Si", 0.2829, 0.668, 0.309], ["Si", 0.0766, 0.5328, 0.7068], ["Si", 0.7142, 0.5327, 0.847], ["Si", 0.0398, 0.3091, 0.8396], ["O", 0.543, 0.2236, 0.7674], ["O", 0.6094, 0.506, 0.5871], ["O", 0.5895, 0.1804, 0.3355], ["O", 0.7536, 0.3161, 0.3976]]}, "structure_after_r2scan": {"lattice_angstrom": [[11.892, -0.082, -0.237], [-0.082, 11.937, -0.088], [-0.237, -0.088, 11.657]], "sites_fractional": [["O", 0.6975, 0.7779, 0.1313], ["Si", 0.6377, 0.031, 0.5606], ["O", 0.8746, 0.0503, 0.3003], ["Si", 0.9655, 0.9332, 0.9846], ["Si", 0.151, 0.7789, 0.9754], ["O", 0.9897, 0.6426, 0.3573], ["O", 0.7812, 0.7206, 0.3291], ["Si", 0.6775, 0.7855, 0.2651], ["Dy", 0.8638, 0.91, 0.4334], ["O", 0.1386, 0.265, 0.9202], ["O", 0.7592, 0.6689, 0.5625], ["O", 0.5421, 0.7142, 0.6078], ["N", 0.3187, 0.7192, 0.5987], ["O", 0.3397, 0.2341, 0.0011], ["Si", 0.4211, 0.2321, 0.7043], ["N", 0.7958, 0.6164, 0.9289], ["O", 0.5475, 0.7807, 0.3028], ["Si", 0.0317, 0.9333, 0.1813], ["O", 0.0057, 0.996, 0.8683], ["N", 0.1103, 0.0002, 0.6847], ["O", 0.3731, 0.1126, 0.3883], ["Si", 0.4914, 0.4307, 0.5484], ["O", 0.9958, 0.2342, 0.3216], ["Si", 0.4795, 0.5755, 0.9143], ["O", 0.0945, 0.0267, 0.2654], ["O", 0.9232, 0.3028, 0.9064], ["Si", 0.0789, 0.7486, 0.3498], ["Dy", 0.9337, 0.1011, 0.6766], ["O", 0.0225, 0.253, 0.7167], ["Si", 0.2781, 0.5829, 0.544], ["O", 0.9595, 0.493, 0.0231], ["Dy", 0.298, 0.44, 0.7921], ["Si", 0.4533, 0.2375, 0.0789], ["O", 0.1747, 0.85, 0.8593], ["N", 0.1979, 0.5212, 0.6412], ["Si", 0.7934, 0.2966, 0.8546], ["O", 0.5285, 0.1306, 0.0461], ["O", 0.8467, 0.7679, 0.7496], ["N", 0.6695, 0.8235, 0.9014], ["O", 0.2244, 0.0643, 0.8889], ["Si", 0.2541, 0.198, 0.8954], ["O", 0.6922, 0.9122, 0.3302], ["Si", 0.6332, 0.2586, 0.4421], ["O", 0.7709, 0.4204, 0.7941], ["Si", 0.4654, 0.1301, 0.2916], ["O", 0.4544, 0.8177, 0.7872], ["Si", 0.2904, 0.59, 0.0624], ["Si", 0.7331, 0.8681, 0.0298], ["O", 0.3442, 0.7754, 0.3762], ["O", 0.0689, 0.6723, 0.9306], ["N", 0.5233, 0.9703, 0.4767], ["N", 0.9337, 0.0106, 0.1014], ["Si", 0.646, 0.3967, 0.0251], ["Si", 0.5577, 0.0093, 0.0946], ["O", 0.3386, 0.6028, 0.1993], ["N", 0.0262, 0.0468, 0.4775], ["N", 0.9605, 0.5934, 0.6581], ["O", 0.8862, 0.6452, 0.1468], ["N", 0.6385, 0.1768, 0.5614], ["Si", 0.5287, 0.8177, 0.9098], ["Si", 0.2812, 0.8134, 0.4942], ["O", 0.4025, 0.131, 0.6096], ["O", 0.1689, 0.7258, 0.2522], ["N", 0.3631, 0.5194, 0.9655], ["N", 0.2791, 0.9556, 0.5201], ["O", 0.6148, 0.025, 0.6977], ["Si", 0.8192, 0.0683, 0.1618], ["O", 0.1688, 0.5236, 0.0586], ["O", 0.7922, 0.1971, 0.1582], ["Si", 0.8395, 0.5509, 0.0529], ["Si", 0.0685, 0.539, 0.9619], ["Si", 0.6486, 0.161, 0.7123], ["N", 0.4988, 0.0, 0.2307], ["O", 0.5337, 0.3473, 0.083], ["N", 0.8606, 0.8392, 0.9729], ["O", 0.5255, 0.3442, 0.4507], ["O", 0.4999, 0.6992, 0.9689], ["N", 0.9786, 0.8303, 0.2758], ["Si", 0.4357, 0.7161, 0.6928], ["Si", 0.1382, 0.976, 0.8225], ["Si", 0.3953, 0.043, 0.5043], ["Si", 0.5498, 0.9184, 0.3404], ["O", 0.4099, 0.2186, 0.2066], ["N", 0.0859, 0.4614, 0.8308], ["O", 0.4364, 0.362, 0.6538], ["Si", 0.0063, 0.104, 0.3419], ["O", 0.7018, 0.2939, 0.9537], ["N", 0.7043, 0.9924, 0.0977], ["N", 0.5939, 0.49, 0.9192], ["O", 0.2318, 0.5958, 0.4097], ["O", 0.142, 0.8023, 0.4646], ["O", 0.5022, 0.9161, 0.0037], ["N", 0.0831, 0.8748, 0.058], ["Si", 0.7933, 0.7503, 0.8722], ["Si", 0.883, 0.7042, 0.6296], ["Dy", 0.8473, 0.3317, 0.2583], ["Si", 0.139, 0.9931, 0.5504], ["N", 0.7515, 0.4571, 0.1095], ["O", 0.669, 0.621, 0.7543], ["O", 0.7683, 0.9965, 0.5518], ["O", 0.3932, 0.5172, 0.5183], ["N", 0.3082, 0.2531, 0.7789], ["N", 0.7792, 0.1853, 0.7655], ["O", 0.2634, 0.722, 0.0286], ["Si", 0.6456, 0.6272, 0.6175], ["Si", 0.901, 0.7027, 0.2672], ["O", 0.4339, 0.5979, 0.7706], ["O", 0.9346, 0.8001, 0.5516], ["Si", 0.2834, 0.6688, 0.3038], ["Si", 0.0725, 0.5343, 0.699], ["Si", 0.7101, 0.5292, 0.8459], ["Si", 0.0384, 0.3163, 0.8387], ["O", 0.5413, 0.2165, 0.7733], ["O", 0.6048, 0.5028, 0.5782], ["O", 0.5884, 0.1721, 0.3395], ["O", 0.7448, 0.3188, 0.4006]]}, "run_times": ["r²SCAN and HSE06 on the channel's crystal in our DFT code (8 atoms): 8 s on 16 vCPUs (Intel Xeon).", "melt, quench and vibrations of the glass with PET-MAD, 6 runs (116 atoms): 1,328 to 1,406 s each on 4 vCPUs (Intel Xeon).", "r²SCAN relaxation of the glass in our DFT code, 6 runs (116 atoms): 171 to 316 s each on 16 vCPUs (Intel Xeon).", "levels of the glass in our DFT code, once with HSE06 and twice with dielectric-dependent PBE0, 6 runs (116 atoms): 232 to 389 s each on 16 vCPUs (Intel Xeon).", "melt and quench of the insulator on the channel with PET-MAD, 10 runs (289 atoms): 1,387 to 4,582 s each on 16 vCPUs (AMD EPYC).", "r²SCAN relaxation of the stack in our DFT code, 10 runs (385 atoms): 155 to 353 s each on 16 vCPUs (Intel Xeon)."]}